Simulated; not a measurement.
{"formula": "SrGa2S4", "space_group": "Cccm", "property": "Seebeck coefficient against doping and temperature", "of": {"carriers": "holes"}, "method": {"name": "Boltzmann equation at a constant relaxation time, on r²SCAN's bands with spin–orbit coupling", "program": "The DFT code and BoltzTraP2 26.3.1", "known_error": "In our only tests with gaps over 1 eV in r²SCAN, on three oxides and TiCoSb, whose gaps reach 2.2 eV, it fell short of all 14 measured coefficients, typically by a third. Our checks add no k-points between the lines that a note describes, so a value can occasionally be off by several times what they show, above all where many bands cross near an edge, as in a supercell."}, "notes": ["Each mass is that of one parabolic band with as many holes and the same conductivity or Seebeck coefficient.", "The values without an axis are for grains of all orientations side by side.", "While one sign of carrier conducts, the coefficient depends on how the relaxation time changes with energy, and not on its length. The second set of values has scattering in proportion to the density of states, which in doped crystals missed measurements by more, nearly always falling short, and sometimes had the wrong sign.", "The highest power factor is sought among the dopings of 10¹⁷ to 10²¹ per cm³ that give the coefficient the carriers' own sign, and leave the Fermi level within 0.5 eV of the gap.", "Doping only moves the Fermi level in the static crystal's bands, which is crude at 10²¹ per cm³. Phonon drag and polarons are left out, and whether the crystal can be so doped or so heated isn't calculated.", "The remaining notes are on the crystal's structure and ground state.", "A real form can lie above another if it is made at high pressure or temperature. DFT can also misrank two forms, as r²SCAN puts rutile above anatase, and hcp Co above bcc.", "The gap in r²SCAN is typically 20 to 30% too narrow, by our tests."], "caution": "The crystal's structure or ground state is in some doubt; see the notes after the results.", "structure": {"cell": {"a": 6.023, "b": 10.508, "c": 10.562}, "sites": [["Sr", "4a", 0, 0, 0.25], ["Ga", "8l", 0.0012, 0.2629, 0], ["S", "8k", 0.25, 0.25, 0.1636], ["S", "8l", 0.2318, 0.9133, 0]], "relaxed_in": "r²SCAN", "starting_structure": "a calculated one from the Materials Project"}, "values": {"net_doping_per_cm3": [1e+18, 1e+19, 1e+20, 1e+21], "seebeck_coefficient_microvolt_per_K": {"300 K": [632, 435, 242, 74], "600 K": [708, 510, 313, 124], "900 K": [748, 549, 351, 158]}, "seebeck_coefficient_with_scattering_by_density_of_states_microvolt_per_K": {"300 K": [579, 382, 198, 60], "600 K": [674, 476, 281, 102], "900 K": [716, 518, 320, 128]}, "seebeck_coefficient_by_axis_microvolt_per_K": {"a": {"300 K": [638, 441, 247, 77], "600 K": [716, 517, 320, 132], "900 K": [758, 560, 362, 170]}, "b": {"300 K": [610, 412, 220, 62], "600 K": [688, 490, 293, 111], "900 K": [730, 532, 334, 144]}, "c": {"300 K": [690, 491, 290, 87], "600 K": [736, 538, 338, 136], "900 K": [763, 564, 365, 164]}}, "conductivity_over_relaxation_time_1e18_per_ohm_m_s": {"300 K": [0.027, 0.27, 2.6, 23], "600 K": [0.024, 0.24, 2.4, 22], "900 K": [0.021, 0.21, 2.1, 19]}, "conductivity_over_relaxation_time_by_axis_1e18_per_ohm_m_s": {"a": {"300 K": [0.022, 0.22, 2.2, 20], "600 K": [0.02, 0.2, 2.0, 19], "900 K": [0.019, 0.19, 1.9, 18]}, "b": {"300 K": [0.044, 0.44, 4.2, 29], "600 K": [0.033, 0.33, 3.2, 26], "900 K": [0.027, 0.27, 2.6, 23]}, "c": {"300 K": [0.015, 0.15, 1.6, 21], "600 K": [0.018, 0.18, 1.9, 20], "900 K": [0.018, 0.18, 1.8, 18]}}, "fermi_level_below_the_valence_band_top_eV": {"300 K": [-0.12, -0.06, 0.0, 0.11], "600 K": [-0.3, -0.19, -0.06, 0.1], "900 K": [-0.51, -0.33, -0.14, 0.07]}, "conductivity_mass_in_electron_masses": {"300 K": [1.0, 1.0, 1.1, 1.2], "600 K": [1.2, 1.2, 1.2, 1.3], "900 K": [1.3, 1.3, 1.3, 1.5]}, "seebeck_mass_in_electron_masses": {"300 K": [2.9, 2.9, 2.9, 2.6], "600 K": [2.6, 2.6, 2.6, 2.4], "900 K": [2.4, 2.4, 2.4, 2.2]}, "highest_power_factor_over_relaxation_time_1e10_W_per_m_K2_s": {"300 K": 19, "600 K": 36, "900 K": 49}, "doping_at_that_power_factor_per_cm3": {"300 K": 3e+20, "600 K": 6e+20, "900 K": 8e+20}, "seebeck_coefficient_at_that_power_factor_microvolt_per_K": {"300 K": 157, "600 K": 169, "900 K": 176}, "gap_of_these_bands_eV": 3.14}, "ground_state": {"method": "r²SCAN", "program": "dft", "energy_above_hull_meV_per_atom": 14, "magnetic_order": "none"}, "notes_on_the_results": {"notes": ["The bands have a gap of 3.14 eV, against a gap of 3.14 eV without spin–orbit coupling.", "Within 0.3 eV of their top, the valence bands have maxima at the zone-boundary point k = (0, 0, 0.5) (one valley, shared by 2 bands), at a point near k = (0, 0.44, 0) (2 valleys, 0.03 eV lower) and at Γ (one valley, 0.09 eV lower). Here k is in the reciprocal axes of the conventional cell. Valleys with a barrier of under 15 meV between them count as one. Where two bands cross, the interpolation can make the crossing look like a valley.", "The sums count the calculated bands' states within 1.2 eV of the band edges, with BoltzTraP2's limit on the Fermi function's argument (fd._FD_XMAX) set to 60. For the second set, our script finds the mean squared velocity at each energy in bins of 0.005 meV, on up to eight randomly shifted k-meshes.", "BoltzTraP2 interpolated the bands from 502 k-points that symmetry leaves distinct, and misses further points near the edges by about 1 meV. The crystal's lattice planes lie up to 10.6 Å apart, so each k-point near a band edge was put on a line of 12 across the zone, at right angles to those planes. As a check, the sums were repeated with lines of half as many, and with a Fourier series that is smoother from one line to the next, each time with other random shifts. That changes the given tables of Seebeck coefficients and conductivities by 1% or less, with a coefficient's size taken as at least 86 μV/K and at most 500.", "The remaining notes are on the crystal's structure and ground state.", "The crystal lies 14 meV per atom above another structure of this formula, one from the Materials Project in space group Fddd."]}, "run_times": {"this_property": ["r²SCAN+SOC single point with band energies, 3 runs (14 atoms, 32 k-points): from 17 s (bands at 26 k-points) to 52 s (bands at 118 k-points) on 16 vCPUs (AMD EPYC), summing to 2.0 min.", "r²SCAN+SOC single point with band energies, 2 runs (14 atoms, 32 k-points, bands at 129 k-points): 40 s to 1.9 min each on 16 vCPUs (Intel Xeon).", "BoltzTraP2, band interpolation and Boltzmann transport, 3 runs (14 atoms, 14 bands): from 12 s (416 irreducible k-points) to 16 s (502 irreducible k-points) on 4 vCPUs (AMD EPYC), summing to 42 s.", "BoltzTraP2, band interpolation and search for valleys (14 atoms, 14 bands, 250 irreducible k-points): 2 s on 4 vCPUs (AMD EPYC).", "Together these used 76 vCPU-minutes."]}}